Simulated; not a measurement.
{"formula": "MgBrCl", "space_group": "P2_1/m", "property": "band gap", "method": {"name": "HSE06, without phonons or spin–orbit coupling, but for the values that name the coupling", "program": "dft"}, "notes": ["The change that spin–orbit coupling makes to the gap is from HSE06 made self-consistent with it."], "structure": {"cell": {"a": 6.446, "b": 3.73, "c": 6.132, "beta": 91.36}, "sites": [["Mg", "2e", 0.2437, 0.25, 0.0037], ["Br", "2e", 0.59, 0.25, 0.2472], ["Cl", "2e", 0.9129, 0.25, 0.7797]], "relaxed_in": "r²SCAN+rVV10", "starting_structure": "a calculated one from the Alexandria database"}, "values": {"band_gap_eV": 5.96, "gap_type": "direct", "valence_top_at": "Γ", "conduction_bottom_at": "Γ", "least_direct_gap_eV": 5.96, "band_gap_with_spin_orbit_eV": 5.82, "least_direct_gap_with_spin_orbit_eV": 5.82}, "ground_state": {"method": "r²SCAN+rVV10", "program": "dft", "energy_above_hull_meV_per_atom": 6, "band_gap_eV": 5.47, "magnetic_order": "none"}, "notes_on_the_results": {"on_the_method": {"known_error": "In our tests on ten ionic halides to which it gave 4 to 6 eV, HSE06 was 1.1 to 2.6 eV narrower than the measured band gap."}}, "run_times": {"this_property": ["HSE06 single point with band energies (6 atoms, 45 k-points, bands at 3 k-points): 8 s on 16 vCPUs (AMD EPYC).", "r²SCAN+SOC single point with band energies (6 atoms, 48 k-points, with a search for the band edges over many further k-points): 7 s on 16 vCPUs (AMD EPYC).", "HSE06+SOC single point (6 atoms, 45 k-points): 24 s on 16 vCPUs (AMD EPYC).", "r²SCAN single point, 2 runs (6 atoms): 6 s (60 k-points) and 12 s (240 k-points) on 4 vCPUs (AMD EPYC).", "r²SCAN single point with band energies, 2 runs (6 atoms, 60 k-points): 4 s (bands at 5 k-points) and 9 s (bands at 140 k-points) on 4 vCPUs (AMD EPYC).", "Together these used 12 vCPU-minutes."]}}